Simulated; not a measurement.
{"formula": "LiScMgPt", "space_group": "F-43m", "property": "Bader charges", "method": {"name": "r²SCAN, with Bader's analysis of the density", "program": "our DFT code", "known_error": "In our tests on over 100 crystals, our DFT code's and VASP's mean charges of an element differed by 0.01 e in the median, and by about 0.3 e at most, in perchlorates, where our DFT code's match a calculation with all the electrons."}, "notes": ["A Bader charge is not an oxidation state: in a salt it's usually smaller, and in an alloy it also counts how the atoms share the space.", "Our own script averages the atoms' charges, and gives any maximum of the density on a bond between two like atoms of a non-metal or metalloid to those atoms.", "Electrons between the atoms, as in an electride, count as an atom's unless the density has a maximum there.", "The values leave out spin–orbit coupling."], "structure": {"cell": {"a": 6.489}, "sites": [["Li", "4a", 0, 0, 0], ["Sc", "4c", 0.25, 0.25, 0.25], ["Mg", "4d", 0.75, 0.75, 0.75], ["Pt", "4b", 0.5, 0.5, 0.5]], "relaxed_in": "r²SCAN", "starting_structure": "a calculated one from the Alexandria database"}, "values": {"mean_charges_e": {"Li": 0.82, "Sc": 1.49, "Mg": 1.46, "Pt": -3.77}, "mean_basin_volumes_Å3": {"Li": 3.6, "Sc": 12.4, "Mg": 6.8, "Pt": 45.4}}, "ground_state": {"method": "r²SCAN", "program": "our DFT code", "energy_above_hull_meV_per_atom": 21, "magnetic_order": "none"}, "run_times": {"this_property": ["Our DFT code, r²SCAN single point with Bader charges (4 atoms, 15×15×15 k-mesh): 19 s on 4 vCPUs (Intel Xeon)."]}}